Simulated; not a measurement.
{"film": "phosphosilicate glass with one P to eight Si", "guest": "Ni", "method": "Plane-wave PAW DFT in our DFT code, at Γ, in fixed periodic cells with one added atom of the guest. Many starts were proposed by a learned potential, and r²SCAN found every structure here, with a cutoff of 330 eV, coarse grids and a held total spin. Energies are single points at those structures, with a free spin and the program's search for lower electronic states, in r²SCAN, r²SCAN+rVV10 and PBEsol at 570 eV, and in HSE06 and DD-PBE0 at 510 eV. (The cutoffs are smooth, and the program's warnings quote their upper ends, 10% higher.) Another method may prefer another site, spin or path than r²SCAN's. DD-PBE0 is PBE0 with 1/ε∞ of exact exchange, here 0.46. A full shell with a wide gap was tested for a magnetic state only in r²SCAN. There is no spin–orbit coupling, and no thermal or zero-point term. A cell's highest filled and lowest empty Kohn–Sham levels are given where they lie at the guest, shifted for its images, which can put them outside the gap.", "cells": "The film is modelled by 5 periodic cells, with no surface, which were chosen from 12 for a low energy and a wide gap. Each was built from chosen groups, with no dangling bond, by Wooten, Winer and Weaire's bond switching on our own rough springs, at a chosen 2.2 g/cm³, so its chemistry is assumed, and a deposited film has more defects. The learned potential PET-MAD-S 1.6 then relaxed each, with or without a brief anneal, and kept whichever of 50 or more local disturbances lowered it, and r²SCAN+rVV10 relaxed it to zero stress. This record uses 3 of them.", "check_against_measurements": "We found no measured energy of solution or charge level to check these against. Ten ions' bonds in silica, two silicate glasses and As₂Se₃ were a mean of 3.7% from those in X-ray absorption, and mostly too long, which missed our mark of 3%. The measured ions have compensating charges nearby, which these lack, and six are in a glass of another composition.", "known_errors": "Cells scatter by a median 0.14 eV, and in 10 trials another seed's first search moved the stablest energy by a mean of 0.15 eV (each about 6% of a typical one), and at worst by 0.65 eV. In cells four times as large, 9 energies at charge +1 moved by a mean of 0.02 eV (about 1%), 16 at +2 by 0.10 eV (2%), and 10 at higher charges by 0.25 eV (5%), and at worst by 0.53 eV. About a tenth of charged sites have a potential that is centred away from the guest, and can be further off. VASP's r²SCAN, at the same structures, differed from 21 energies of solution by a mean of 0.04 eV (1.5%). A search twice as hard found a site over 0.1 eV lower for 16 of 81 charges, and ended that much higher for 3. Real films have rarer and deeper sites, and other defects, than a few small cells do, and their density may differ.", "film_alone": {"atoms_in_a_cell": {"Si": 32, "P": 4, "O": 74}, "density_g_per_cm3": 2.31, "r²SCAN_permittivity_at_Γ_as_a_median_of_three_cells": {"static": 4.0, "optical": 2.19}, "gap_at_Γ_eV": {"r²SCAN": 6.0, "r²SCAN+rVV10": 5.88, "PBEsol": 5.3, "HSE06": 7.1, "DD-PBE0": 10.04}}, "definitions": "An energy of solution is that of moving one atom from its own crystal (ferromagnetic fcc Ni, relaxed in each semilocal method on a dense mesh), or from the vacuum, to the lowest site found in a cell. Any electrons go to or from the middle of that method's gap. A real contact sets another Fermi level, and each eV higher adds the charge × 1 eV, so a negative energy needn't mean that the metal dissolves. A charge is the whole cell's, and needn't be the guest's oxidation state. Its images are corrected by Kumagai and Oba's scheme. Charges from −1 to +3 were tried. A learned potential relaxed over 100 starts in a cell, in its voids and its bonds, and at each charge r²SCAN relaxed the lowest few and some others. In cell 2 r²SCAN also started from low sites found there for Cr. The guest replaces no atom, so a slow reaction with the film could end lower. A charge has values only if r²SCAN leaves no loose electron, hole or spin in the film in at least half of the cells, though the film's own bonds may take up or give a pair of electrons. A level under 0 or over the gap lies in a band. Two of the film's atoms count as bonded up to 0.33 Å over their covalent radii's sum, unless both are Si, Ge, B or P and they share two or more N, O or C neighbours. A bond is listed as broken or made only if their distance also changes by over 0.5 Å, and a metal's contacts with metals, Si or Ge aren't listed.", "stablest_charge_at_mid-gap": {"r²SCAN": "+1", "r²SCAN+rVV10": "+1", "PBEsol": "+1", "HSE06": "+1", "DD-PBE0": "+1"}, "its_mean_energy_of_solution_eV": {"from_its_crystal": {"r²SCAN": 1.95, "r²SCAN+rVV10": 1.89, "PBEsol": 2.54}, "from_the_free_atom": {"r²SCAN": -2.64, "r²SCAN+rVV10": -2.96, "PBEsol": -2.92, "HSE06": -2.6, "DD-PBE0": -2.67}}, "references'_moments_μB": {"the_free_atom": 2.0, "an_atom_of_its_crystal": {"r²SCAN": 0.7, "r²SCAN+rVV10": 0.7, "PBEsol": 0.6}}, "mean_charge_levels_over_the_valence_edge_eV": {"r²SCAN": {"+2/+1": 1.66, "+1/0": 3.36, "0/−1": 3.97}, "r²SCAN+rVV10": {"+2/+1": 1.67, "+1/0": 3.34, "0/−1": 3.97}, "PBEsol": {"+2/+1": 0.87, "+1/0": 2.74, "0/−1": 3.66}, "HSE06": {"+2/+1": 2.42, "+1/0": 4.65, "0/−1": 4.75}, "DD-PBE0": {"+2/+1": 4.65, "+1/−1": 6.73}}, "methods_agree_on": {"the_stablest_charge": true, "the_sign_from_its_crystal": true, "the_sign_from_the_free_atom": true}, "by_charge": {"−1": {"mean_from_its_crystal_eV": {"r²SCAN": 3.29, "r²SCAN+rVV10": 3.32, "PBEsol": 3.63}, "mean_from_the_free_atom_eV": {"r²SCAN": -1.3, "r²SCAN+rVV10": -1.52, "PBEsol": -1.83, "HSE06": -0.29, "DD-PBE0": 0.76}, "r²SCAN_lowest_sites": {"cell 1": {"from_its_crystal_eV": 2.96, "charge_correction_in_that_eV": 0.31, "film's_bonds_changed": {"broken": {"P–O": 1}, "made": {"Si–O": 1}}, "neighbours_Å": "O 1.94, P 2.09, O 2.12", "guest's_Bader_charge_e": 0.52, "cell's_moment_μB": 1.0, "guest's_Hirshfeld_moment_μB": 0.91, "highest_filled_level": {"over_the_film's_valence_edge_eV": 4.19, "share_on_the_guest": 0.89}, "lowest_empty_level": {"over_the_film's_valence_edge_eV": 5.83, "share_on_the_guest": 0.83}, "atoms_within_3.6_Å_of_the_guest_xyz": "O -0.50 -0.51 -1.81; P -0.19 -1.37 1.57; O 0.64 2.01 -0.15; O 2.24 0.27 -1.54; Si 1.98 1.82 -1.09; P -1.71 -1.35 -1.91; O -0.24 -0.38 2.87; O -2.83 -0.80 -0.89; O 1.27 -2.12 1.88; O -1.27 -2.38 1.73; O -1.45 -2.79 -1.38; Si -0.14 3.43 0.24; O -1.66 3.07 0.61"}}}, "0": {"mean_from_its_crystal_eV": {"r²SCAN": 2.31, "r²SCAN+rVV10": 2.29, "PBEsol": 2.62}, "mean_from_the_free_atom_eV": {"r²SCAN": -2.28, "r²SCAN+rVV10": -2.56, "PBEsol": -2.84, "HSE06": -1.49, "DD-PBE0": -0.82}, "r²SCAN_lowest_sites": {"cell 1": {"from_its_crystal_eV": 2.0, "film's_bonds_changed": {"broken": {"P–O": 1}, "made": {"Si–O": 1}}, "neighbours_Å": "O 1.91, O 1.92, O 1.95, O 2.11", "guest's_Bader_charge_e": 1.33, "cell's_moment_μB": 2.0, "guest's_Hirshfeld_moment_μB": 1.69, "highest_filled_level": {"over_the_film's_valence_edge_eV": 1.4, "share_on_the_guest": 0.1}, "lowest_empty_level": {"over_the_film's_valence_edge_eV": 3.73, "share_on_the_guest": 0.82}, "atoms_within_3.6_Å_of_the_guest_xyz": "O 0.54 -1.16 1.42; O 0.77 -1.11 -1.36; O -1.84 -0.58 -0.30; O 1.63 1.33 0.19; O -0.41 2.61 0.97; P 2.00 -1.18 1.75; P -2.34 -1.37 -1.46; O 2.97 -0.59 0.74; P 0.38 -2.53 -1.79; Si 1.14 2.87 0.52; Si 3.11 0.71 -0.55; O 0.06 -3.39 -0.41; O -1.33 -2.34 -2.13; O -2.41 1.50 2.18"}, "cell 2": {"film's_bonds_changed": {"broken": {"P–O": 1}}, "neighbours_Å": "O 1.77, P 1.97, O 2.04, O 2.14", "guest's_Bader_charge_e": 0.67, "cell's_moment_μB": 0, "highest_filled_level": {"over_the_film's_valence_edge_eV": 2.5, "share_on_the_guest": 0.8}, "lowest_empty_level": {"over_the_film's_valence_edge_eV": 4.6, "share_on_the_guest": 0.51}, "atoms_within_3.6_Å_of_the_guest_xyz": "O 0.19 1.29 1.19; P -1.40 0.42 -1.31; O -0.79 -0.94 -1.63; O 1.18 -1.39 1.12; Si -0.45 2.74 1.03; O -2.91 0.38 -0.87; Si 1.04 -2.88 0.37; O -1.43 1.47 -2.49; Si 2.12 -0.81 2.37; O -0.46 -3.39 0.02; O 1.85 -2.73 -1.02; O -1.96 2.88 0.36; O 1.01 1.07 -3.28"}, "cell 3": {"film's_bonds_changed": {"broken": {"Si–O": 1}, "made": {"Si–O": 1}}, "neighbours_Å": "O 1.85, O 1.90, O 2.02, Si 2.09", "guest's_Bader_charge_e": 0.17, "cell's_moment_μB": 0, "highest_filled_level": {"over_the_film's_valence_edge_eV": 3.22, "share_on_the_guest": 0.91}}}}, "+1": {"mean_from_its_crystal_eV": {"r²SCAN": 1.95, "r²SCAN+rVV10": 1.89, "PBEsol": 2.54}, "mean_from_the_free_atom_eV": {"r²SCAN": -2.64, "r²SCAN+rVV10": -2.96, "PBEsol": -2.92, "HSE06": -2.6, "DD-PBE0": -2.67}, "r²SCAN_lowest_sites": {"cell 1": {"from_its_crystal_eV": 1.99, "charge_correction_in_that_eV": 0.42, "film's_bonds_changed": "none", "neighbours_Å": "O 1.95, O 1.97, O 2.19, O 2.44", "guest's_Bader_charge_e": 0.76, "cell's_moment_μB": 1.0, "guest's_Hirshfeld_moment_μB": 0.95, "highest_filled_level": {"over_the_film's_valence_edge_eV": 2.3, "share_on_the_guest": 0.91}, "lowest_empty_level": {"over_the_film's_valence_edge_eV": 4.12, "share_on_the_guest": 0.79}, "atoms_within_3.6_Å_of_the_guest_xyz": "O -1.33 -1.09 -0.92; O 0.96 1.18 1.26; O 1.61 -0.83 -1.23; O -1.80 1.56 0.55; P -1.62 -0.35 -2.19; P 0.43 0.85 2.61; O 0.33 -0.66 2.87; O -0.30 -0.09 -2.99; O -0.33 2.65 -1.43; Si -1.81 2.25 -0.95; Si 1.30 -0.48 -2.80; O -2.31 1.04 -1.95; Si 2.70 -1.78 -0.43; O -0.44 -2.86 1.72; O -1.00 1.45 2.90; O 1.89 -2.89 0.40; P -2.27 1.89 2.03"}, "cell 2": {"charge_correction_in_that_eV": 0.41, "film's_bonds_changed": "none", "neighbours_Å": "O 1.89, O 2.04, O 2.11", "guest's_Bader_charge_e": 0.77, "cell's_moment_μB": 1.0, "guest's_Hirshfeld_moment_μB": 0.96, "highest_filled_level": {"over_the_film's_valence_edge_eV": 2.39, "share_on_the_guest": 0.93}, "lowest_empty_level": {"over_the_film's_valence_edge_eV": 4.05, "share_on_the_guest": 0.85}, "atoms_within_3.6_Å_of_the_guest_xyz": "O 0.44 -1.76 -0.54; O -0.51 1.90 0.54; O 1.75 1.01 0.59; Si 1.04 2.47 0.51; P 0.45 -3.10 0.09; Si 2.89 0.10 1.34; O 2.09 -0.98 2.24; Si -1.88 2.55 1.21; O -2.92 1.38 1.53; O -0.90 -3.39 0.80"}, "cell 3": {"charge_correction_in_that_eV": 0.37, "film's_bonds_changed": {"broken": {"Si–O": 1}, "made": {"Si–O": 1}}, "neighbours_Å": "O 1.96, O 1.98, O 2.14", "guest's_Bader_charge_e": 0.8, "cell's_moment_μB": 1.0, "guest's_Hirshfeld_moment_μB": 0.95, "highest_filled_level": {"over_the_film's_valence_edge_eV": 3.54, "share_on_the_guest": 0.91}}}}, "+2": {"mean_from_its_crystal_eV": {"r²SCAN": 3.29, "r²SCAN+rVV10": 3.16, "PBEsol": 4.32}, "mean_from_the_free_atom_eV": {"r²SCAN": -1.3, "r²SCAN+rVV10": -1.68, "PBEsol": -1.14, "HSE06": -1.46, "DD-PBE0": -2.3}, "r²SCAN_lowest_sites": {"cell 1": {"from_its_crystal_eV": 3.59, "charge_correction_in_that_eV": 1.64, "film's_bonds_changed": {"broken": {"Si–O": 1}, "made": {"Si–O": 1}}, "neighbours_Å": "O 1.83, O 1.93, O 2.00, O 2.09, O 2.40", "guest's_Bader_charge_e": 1.38, "cell's_moment_μB": 2.0, "guest's_Hirshfeld_moment_μB": 1.72, "lowest_empty_level": {"over_the_film's_valence_edge_eV": 0.51, "share_on_the_guest": 0.86}, "atoms_within_3.6_Å_of_the_guest_xyz": "O 1.40 0.79 -0.87; O -0.96 1.30 1.06; O -1.46 -1.37 0.07; O 1.22 -0.83 1.48; O 0.29 -1.61 -1.76; Si -0.55 -2.53 -0.68; P -1.34 0.86 2.44; Si 1.48 0.31 2.68; O 0.42 -3.09 0.46; O 2.05 1.59 1.92; Si -2.77 -1.28 1.09; P 2.40 1.80 -1.25; Si 1.45 -2.48 1.55; O -0.06 0.51 3.27; O -2.26 -0.39 2.39; Si 0.10 -1.08 -3.32"}, "cell 2": {"charge_correction_in_that_eV": 1.56, "film's_bonds_changed": {"broken": {"Si–O": 1}, "made": {"Si–O": 1}}, "neighbours_Å": "O 1.95, O 2.06, O 2.09, O 2.15, O 2.30", "guest's_Bader_charge_e": 1.41, "cell's_moment_μB": 2.0, "guest's_Hirshfeld_moment_μB": 1.75, "lowest_empty_level": {"over_the_film's_valence_edge_eV": 0.36, "share_on_the_guest": 0.88}}, "cell 3": {"charge_correction_in_that_eV": 1.57, "film's_bonds_changed": {"broken": {"Si–O": 1}, "made": {"Si–O": 1}}, "neighbours_Å": "O 1.92, O 1.93, O 2.06, O 2.13", "guest's_Bader_charge_e": 1.41, "cell's_moment_μB": 2.0, "guest's_Hirshfeld_moment_μB": 1.75, "lowest_empty_level": {"over_the_film's_valence_edge_eV": 0.53, "share_on_the_guest": 0.88}, "atoms_within_3.6_Å_of_the_guest_xyz": "O -1.21 -0.55 1.38; O 1.50 -0.22 1.19; O -0.44 2.01 0.05; O 1.24 0.41 -1.68; O -0.76 -0.89 -2.61; P 2.51 0.89 1.32; Si 0.38 0.18 -3.11; Si 0.82 3.03 0.44; P -1.21 -1.51 2.53; O 1.79 2.25 1.52; Si 2.91 0.31 -1.48; Si -1.99 2.67 0.21; O 3.29 1.02 -0.02; O -3.05 1.66 -0.45; O 0.16 -2.20 2.74"}}}}, "charges_with_no_value": {"+3": "In r²SCAN a hole lies in the film, or in a new bond between its anions, in most or all of the cells."}, "doubts": ["Some of these results are doubtful; see the notes after them."], "notes_on_the_results": {"doubts": ["At charge 0, the cells' sites rank quite differently in PBEsol and DD-PBE0 than in r²SCAN, so the mean there is probably too high, and its levels unsure."]}, "run_times": ["the guest's starting places, by geometry alone, 3 runs: 16 to 17 s each on 4 vCPUs (Intel Xeon).", "relaxations with a learned potential, and not DFT, 30 runs (111 atoms): 5 to 32 s each on one shared H100.", "relaxations at each charge, in r²SCAN at the searches' cutoff, in our DFT code, 3 runs (111 atoms): 201 to 254 s each on one H100.", "relaxations at each charge, in r²SCAN at the searches' cutoff, in our DFT code, 5 runs (111 atoms): 156 to 341 s each on 4 vCPUs (AMD EPYC, AMD EPYC 9755).", "single points in r²SCAN, then r²SCAN+rVV10, then PBEsol, with the search for lower states, in our DFT code, 15 runs (110 to 111 atoms): 50 to 504 s each on 8 vCPUs (AMD EPYC, AMD EPYC 9755, Intel Xeon 6975P-C, Intel Xeon Platinum 8259CL).", "single points in HSE06, then DD-PBE0, with the search for lower states, in our DFT code, 3 runs (110 atoms): 14 to 17 s each on one H200.", "relaxations of the film with the guest taken out, in r²SCAN at the searches' cutoff, in our DFT code, 4 runs (110 atoms): 155 to 371 s each on 4 vCPUs (AMD EPYC, AMD EPYC 9755).", "single points in r²SCAN, with the search for lower states, in our DFT code, 3 runs (110 atoms): 69 to 180 s each on 8 vCPUs (AMD EPYC 9755, Intel Xeon 6975P-C).", "single points in HSE06, then DD-PBE0, with the search for lower states, in our DFT code, 12 runs (111 atoms): 30 to 83 s each on one H100.", "the free atom in r²SCAN, in our DFT code (1 atoms): 366 s on 8 vCPUs (AMD EPYC).", "the free atom in r²SCAN+rVV10, in our DFT code (1 atoms): 402 s on 8 vCPUs (AMD EPYC).", "the free atom in PBEsol, in our DFT code (1 atoms): 344 s on 8 vCPUs (AMD EPYC).", "the free atom in HSE06, in our DFT code (1 atoms): 171 s on 8 vCPUs (AMD EPYC).", "the free atom in DD-PBE0, in our DFT code (1 atoms): 103 s on 8 vCPUs (AMD EPYC).", "the guest's own crystal, relaxed in r²SCAN, in our DFT code (1 atoms): 9 s on 8 vCPUs (AMD EPYC).", "the guest's own crystal, relaxed in r²SCAN+rVV10, in our DFT code (1 atoms): 8 s on 8 vCPUs (AMD EPYC).", "the guest's own crystal, relaxed in PBEsol, in our DFT code (1 atoms): 8 s on 8 vCPUs (AMD EPYC)."]}